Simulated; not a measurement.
{"formula": "WMn2Pd9", "space_group": "P4/mmm", "property": "relaxed structure and formation energy", "method": {"name": "r²SCAN", "program": "dft", "known_error": "On magnetic metals in our tests, it missed measured formation enthalpies by 0.08 eV per atom and volumes by 2% on average. Its competing phases and elements may have used any of our builds. Put on one zero, their energies agreed within 0.13 meV per atom in nine of ten, but about one magnetic run in fifty ended in another state."}, "notes": ["A learned potential took the relaxation's first steps, and DFT finished it. No distortion of lower symmetry was looked for, except any that an order of spins or orbitals brings, so the crystal may be unstable against one.", "The values with spin–orbit coupling rest on a further run, with no atom moved and the spins started along c. All the others leave it out.", "The hull is built from a list of measured and predicted phases of these elements, in the same method. Most of those were relaxed by a learned potential and then loosely by DFT, which in a few left the potential's cell as it was.", "In our tests the cohesive energies of 22 transition metals missed by 0.4 eV per atom on average, and a compound carries its elements' errors in proportion.", "The states at the Fermi level are averaged over about 0.1 eV.", "A label such as Pd1 counts that element's sites, in the structure's order.", "The formation energy is relative to bcc W, antiferromagnetic δ-Mn (lower in r²SCAN than its usual form) and fcc Pd (ferromagnetic in r²SCAN, unlike the real metal; the moments lower that metal by about 10 meV per Pd atom).", "Our list of phases has no other structure of this formula, so none was compared.", "r²SCAN can give a metal moments that are too large, or that the real one lacks, and can choose the wrong order."], "structure": {"cell": {"a": 3.892, "c": 11.808}, "sites": [["W", "1a", 0, 0, 0], ["Mn", "2g", 0, 0, 0.3384], ["Pd", "1c", 0.5, 0.5, 0], ["Pd", "2e", 0, 0.5, 0.5], ["Pd", "2h", 0.5, 0.5, 0.3297], ["Pd", "4i", 0, 0.5, 0.1599]], "relaxed_in": "r²SCAN", "before_relaxation": {"source": "a calculated one from the Alexandria database", "space_group": "P4/mmm", "cell": {"a": 3.928, "c": 11.814}, "sites": [["W", "1a", 0, 0, 0], ["Mn", "2g", 0, 0, 0.34], ["Pd", "1c", 0.5, 0.5, 0], ["Pd", "2e", 0, 0.5, 0.5], ["Pd", "2h", 0.5, 0.5, 0.3305], ["Pd", "4i", 0, 0.5, 0.1613]]}}, "values": {"formation_energy_eV_per_atom": -0.263, "energy_above_hull_meV_per_atom": 15, "cohesive_energy_eV_per_atom": 4.54, "band_gap_eV": 0.0, "states_at_fermi_level_per_eV_per_atom": 0.42, "unenhanced_sommerfeld_coefficient_mJ_per_K2_per_mol_of_atoms": 0.99, "density_g_per_cm3": 11.62, "volume_Å3_per_atom": 14.9, "magnetic_order": "antiferromagnetic", "kind_of_order_is_decided_in_this_method": true, "net_moment_μB_per_formula_unit": 0.0, "formation_energy_with_spin_orbit_eV_per_atom": -0.259, "band_gap_with_spin_orbit_eV": 0.0, "states_at_fermi_level_with_spin_orbit_per_eV_per_atom": 0.44, "dimensions_of_bonding": 3, "is_polar": false, "nearest_neighbours_Å": {"Pd–Pd": 2.71, "W–Pd": 2.71, "Mn–Pd": 2.73}, "neighbours": {"W": "12 Pd (8 at 2.71 and 4 at 2.75 Å) [cuboctahedron]", "Mn": "12 Pd (4 at 2.73, 4 at 2.75 and 4 at 2.87 Å) [cuboctahedron]", "Pd1": "8 Pd at 2.71 Å and 4 W at 2.75 Å [cuboctahedron]", "Pd2": "4 Mn at 2.73 Å and 8 Pd (4 at 2.75 and 4 at 2.80 Å) [cuboctahedron]", "Pd3": "4 Mn at 2.75 Å and 8 Pd (4 at 2.79 and 4 at 2.80 Å) [cuboctahedron]", "Pd4": "2 W at 2.71 Å, 8 Pd (2 at 2.71, 4 at 2.75 and 2 at 2.79 Å) and 2 Mn at 2.87 Å [cuboctahedron]"}, "shortest_distances_of_other_pairs_Å": {"Mn–Mn": 3.82, "W–W": 3.89, "W–Mn": 4.0}, "lowest_mixture_of_other_formulas": [{"formula": "MnPd2", "space_group": "Pnma", "share_of_atoms": 0.5, "formation_energy_eV_per_atom": -0.454, "structure_is_from": "the Materials Project"}, {"formula": "WPd8", "space_group": "I4/mmm", "share_of_atoms": 0.469, "formation_energy_eV_per_atom": -0.107, "structure_is_from": "Alexandria"}, {"formula": "W", "share_of_atoms": 0.031}], "energy_above_that_mixture_meV_per_atom": 15}, "run_times": {"relaxation_and_ground_state": ["The learned potential PET-OMat, first guess at the structure, which DFT may not use (12 atoms): 7 s on 4 vCPUs (AMD EPYC).", "r²SCAN single point, 3 runs (12 atoms, spin-polarised): from 15 s (50 k-points) to 38 s (256 k-points, light settings) on 4 vCPUs (AMD EPYC), summing to 78 s.", "r²SCAN single point, 14 runs (spin-polarised): from 14 s (24 atoms, 128 k-points, light settings) to 70 s (48 atoms, 64 k-points, light settings) on 16 vCPUs (AMD EPYC), summing to 5.6 min.", "r²SCAN relaxation, 2 runs (spin-polarised): 14 s (12 atoms, 196 k-points, 4 steps) and 29 s (24 atoms, 98 k-points, 5 steps) on 16 vCPUs (AMD EPYC).", "r²SCAN single point with band energies (24 atoms, 324 k-points, bands at 77 k-points, spin-polarised): 70 s on 16 vCPUs (AMD EPYC).", "r²SCAN single point with density of states (24 atoms, 98 k-points, 784-point k-mesh for the density of states, spin-polarised): 51 s on 16 vCPUs (AMD EPYC).", "r²SCAN+SOC single point with density of states (24 atoms, 98 k-points, 784-point k-mesh for the density of states): 2.9 min on 16 vCPUs (AMD EPYC).", "Together these used 3.1 vCPU-hours."]}}